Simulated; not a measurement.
{"series": "Loss of iPr-fmd from M(iPr-fmd) as a radical, in the gas", "what_changes": "the central atom, M", "about": "These values are gathered from the members' own records, and the series may have further members that aren't given here. A pair of members is compared in the methods that have both. The methods disagree on it if two put it in opposite orders, each by more than any stated margin, and it's otherwise too close to tell if one is within that margin. Signs are counted likewise. A percentage is null where the mean size is within the margin. Agreement between methods doesn't show that they're right.", "quantities": [{"quantity": "the reaction's enthalpy at 298 K, in kJ/mol", "methods_and_checks": [{"for": ["Li(iPr-fmd)", "Ga(iPr-fmd)"], "about": "Single points, in Gaussian bases, on PBE0-D3(BJ) structures, with shared vibrational and spin–orbit terms. CCSD(T) is in a triple-zeta basis, with MP2's correction to quadruple zeta. A member may never have been made. The check that follows covers only the members that are marked as within it. On 36 measured main-group bond enthalpies (nearly all to H, halogens or alkyls, and none of them to Ga or In), ωB97M-V is off by a mean of 10 kJ/mol (3.1%), and passes the marks that were set beforehand."}, {"for": ["Cu(iPr-fmd)", "Ag(iPr-fmd)"], "about": "Single points, in Gaussian bases, on PBE0-D3(BJ) structures, with shared vibrational and spin–orbit terms. CCSD(T) is in a triple-zeta basis, with MP2's correction to quadruple zeta. A member may never have been made. The check that follows covers only the members that are marked as within it. On 30 measured transition metals' bond enthalpies (nearly all to F, Cl or methyl, and none of them to Zr or Hf), ωB97M-V is off by a mean of 18 kJ/mol (4.8%), and passes the marks that were set beforehand."}], "members": [{"member": "Li(iPr-fmd)", "ωB97M-V": 385.6, "PBE0-D3(BJ)": 363.5, "r²SCAN-D4": 360.5, "ωB97M(2)": 380.4, "CCSD(T)": 385.3}, {"member": "Cu(iPr-fmd)", "note": "The DFT code warned of Cu in CCSD(T) (reference not lowest), so that method's value is less sure.", "ωB97M-V": 268.8, "PBE0-D3(BJ)": 247.4, "r²SCAN-D4": 257.9, "ωB97M(2)": 282.3, "CCSD(T)": 291.6}, {"member": "Ag(iPr-fmd)", "ωB97M-V": 213.2, "PBE0-D3(BJ)": 186.9, "r²SCAN-D4": 189.2, "ωB97M(2)": 212.4, "CCSD(T)": 209.6}, {"member": "Ga(iPr-fmd)", "ωB97M-V": 349.0, "PBE0-D3(BJ)": 344.3, "r²SCAN-D4": 341.2, "ωB97M(2)": 359.6, "CCSD(T)": 354.5}], "agreement": {"margin": 4.0, "all methods": {"on_each_member's_sign": {"agree": 4, "disagree": 0}, "on_each_pair's_order": {"agree": 6, "disagree": 0}}, "PBE0-D3(BJ) against ωB97M-V": {"on_each_member's_sign": {"agree": 4, "disagree": 0}, "on_each_pair's_order": {"agree": 6, "disagree": 0}, "mean_difference": -18.6, "mean_absolute_difference_as_percent_of_the_mean_size": 6.1, "mean_absolute_difference_in_changes_between_members_as_percent_of_their_mean_size": 11.0}, "r²SCAN-D4 against ωB97M-V": {"on_each_member's_sign": {"agree": 4, "disagree": 0}, "on_each_pair's_order": {"agree": 6, "disagree": 0}, "mean_difference": -17.0, "mean_absolute_difference_as_percent_of_the_mean_size": 5.6, "mean_absolute_difference_in_changes_between_members_as_percent_of_their_mean_size": 10.9}, "ωB97M(2) against ωB97M-V": {"on_each_member's_sign": {"agree": 4, "disagree": 0}, "on_each_pair's_order": {"agree": 6, "disagree": 0}, "mean_difference": 4.52, "mean_absolute_difference_as_percent_of_the_mean_size": 2.5, "mean_absolute_difference_in_changes_between_members_as_percent_of_their_mean_size": 11.3}, "CCSD(T) against ωB97M-V": {"on_each_member's_sign": {"agree": 4, "disagree": 0}, "on_each_pair's_order": {"agree": 6, "disagree": 0}, "mean_difference": 6.1, "mean_absolute_difference_as_percent_of_the_mean_size": 2.6, "mean_absolute_difference_in_changes_between_members_as_percent_of_their_mean_size": 14.2}}}]}